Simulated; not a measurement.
{"formula": "Ba3V2Se8", "space_group": "R-3m", "property": "large polarons", "method": {"name": "r²SCAN+rVV10, by Fröhlich's model and Feynman's solution of it, from the band masses, the Born charges and the vibrations at Γ, with the response to a field in r²SCAN", "program": "dft", "known_error": "In our tests on six simple semiconductors and halides, the electrons' coupling lay within 20% of the value that follows from measurements in five (listed by Devreese, arXiv:cond-mat/0004497) and was half of it in CuCl (whose measured phonon we took from memory), and holes, edges of d or f bands and compounds of Pb, Bi or Po weren't tested."}, "notes": ["Spin–orbit coupling is left out. Where an edge is made of the levels of Se, other than s levels, it can change that carrier's mass severalfold, and the other values change with the mass.", "Masses are in electron masses, at the polar phonons' energy from each band edge, and α is the Fröhlich coupling. The model leaves out short-range forces, which can trap a carrier whatever its α.", "Here k is in the reciprocal vectors of the cell that is given."], "caution": "Some of these results are doubtful; see the notes after them.", "structure": {"cell": {"a": 6.942, "c": 27.347}, "sites": [["Ba", "3a", 0, 0, 0], ["Ba", "6c", 0, 0, 0.2099], ["V", "6c", 0, 0, 0.4075], ["Se", "6c", 0, 0, 0.3251], ["Se", "18h", 0.1595, 0.8405, 0.1052]], "relaxed_in": "r²SCAN+rVV10", "starting_structure": "a calculated one from the Open Quantum Materials Database"}, "values": {"electron_frohlich_coupling": null, "electron_polaron_binding_meV": null, "electron_polaron_mass_m_e": null, "hole_frohlich_coupling": null, "hole_polaron_binding_meV": null, "hole_polaron_mass_m_e": null, "mean_longitudinal_polar_phonon_meV": null}, "ground_state": {"method": "r²SCAN+rVV10", "program": "dft", "energy_above_hull_meV_per_atom": 14, "magnetic_order": "none"}, "notes_on_the_results": {"notes": ["A vibration at Γ is imaginary, at 31i cm⁻¹, so the crystal would distort. That vibration's kinetic energy is 52% Ba and 48% Se.", "ε∞ is 7.81. What follows is for the undistorted crystal, and leaves out any vibration that stays imaginary with the long wave's own field. By the others, 1/ε∞ − 1/ε₀, as a mean over directions, is 0.0658. The longitudinal polar modes that screen most lie between 10 and 48 meV. One mean stands for them only roughly. Of all this, only ε∞ counts as a value.", "Electrons, at the zone-boundary point k = (0.5, 0, 0.5): the conductivity mass is 2.4, and α uses ⟨√m⟩² = 2.7. Summed over the polar modes, α is 3.29, and with a mean phonon of 16 meV the length √(ħ/2mω) is 9.4 Å. The polaron is bound by 55.0 meV, and its mass is 5.9. With the band's anisotropy, the coupling is taken to add to the polaron's mass as α = 3.88 would in a round band. By direction and band, the masses run from about 1.4 to 7.8 or more, so one mass stands for them only roughly. None of these numbers for the electrons counts as a value, since the crystal would distort.", "Holes, at Γ: the conductivity mass is 0.49, and α uses ⟨√m⟩² = 0.64. Summed over the polar modes, α is 1.54, and with a mean phonon of 17 meV the length √(ħ/2mω) is 18.9 Å. The polaron is bound by 26.1 meV, and its mass is 0.75. With the band's anisotropy, the coupling is taken to add to the polaron's mass as α = 2.22 would in a round band. By direction and band, the masses run from about 0.31 to 8.5 or more, so one mass stands for them only roughly. None of these numbers for the holes counts as a value, since the crystal would distort.", "With so narrow a calculated gap, ε∞ and a light band's mass can be far off, and the polarons' values with them.", "The remaining notes are on the crystal's structure and ground state.", "At its size, the gap in r²SCAN+rVV10 is typically 20 to 40% too narrow, by our tests, and can be under half the real one."]}, "run_times": {"this_property": ["r²SCAN+rVV10 finite-difference Γ-point phonons with their ground state (13 atoms, 108 k-points): 13 min on 4 vCPUs (Intel Xeon Platinum 8124M).", "r²SCAN+rVV10 finite-difference Γ-point phonons with their ground state (13 atoms, 245 k-points): 13 s on one H100 GPU.", "r²SCAN DFPT permittivity and Born charges with their ground state (13 atoms, 108 k-points, further k-points of its own for the field's response): 57 s on 16 vCPUs (AMD EPYC).", "r²SCAN+rVV10 single point with band energies, 2 runs (13 atoms, 108 k-points): 17 s (bands at 98 k-points) and 21 s (bands at 56 k-points) on 16 vCPUs (AMD EPYC).", "Together these used 77 vCPU-minutes and 13 s of an H100."]}}